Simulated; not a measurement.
{"formula": "LiEu2Al(CN2)4", "space_group": "C2/c", "property": "relaxed structure and formation energy", "method": {"name": "r²SCAN", "program": "dft", "known_error": "On compounds other than oxides and halides in our tests, it missed measured formation enthalpies by 0.06 eV per atom and volumes by 1.6% on average. Its competing phases and elements may have used any of our builds. Put on one zero, their energies agreed within 0.13 meV per atom in nine of ten, but about one magnetic run in fifty ended in another state."}, "notes": ["A learned potential took the relaxation's first steps, and DFT finished it. No distortion of lower symmetry was looked for, except any that an order of spins or orbitals brings, so the crystal may be unstable against one.", "The hull is built from a list of measured and predicted phases of these elements, in the same method. Most of those were relaxed by a learned potential and then loosely by DFT, which in a few left the potential's cell as it was.", "A label such as Eu1 counts that element's sites, in the structure's order.", "Our list of phases has no other structure of this formula, so none was compared.", "r²SCAN can make the volume of a compound of divalent Eu 5% too small.", "r²SCAN can choose the wrong magnetic order, or give one to a crystal that really has none."], "caution": "Some of these results are doubtful; see the notes after them.", "values": {"formation_energy_eV_per_atom": -0.788, "energy_above_hull_meV_per_atom": 7, "cohesive_energy_eV_per_atom": 5.68, "band_gap_eV": 0.45, "density_g_per_cm3": 3.73, "volume_Å3_per_atom": 13.86, "magnetic_order": "ferromagnetic", "kind_of_order_is_decided_in_this_method": false, "net_moment_μB_per_formula_unit": 14.0, "dimensions_of_bonding": 3, "is_polar": false, "nearest_neighbours_Å": {"C–N": 1.2, "Al–N": 1.85, "Li–N": 2.05, "Eu–N": 2.5}, "neighbours": {"Li": "4 N (2 at 2.05 and 2 at 2.21 Å) [LiN₄, with angles of 104, 109 and 131°]", "Eu1 and Eu2": "8 N (6 at 2.50 to 2.68 and 2 at 3.23 to 3.24 Å)", "Al": "4 N at 1.85 Å [AlN₄ tetrahedron, angles 107 to 118°]", "C1 and C2": "2 N at 1.20 to 1.25 Å (178° apart)", "N1": "1 C at 1.25 Å, 1 Al at 1.85 Å (C–N–Al 128°) and 2 Eu at 2.68 Å", "N2": "1 C at 1.21 Å, 1 Li at 2.05 Å and 2 Eu at 2.62 and 2.63 Å", "N3": "1 C at 1.25 Å, 1 Al at 1.85 Å (C–N–Al 125°), 1 Li at 2.21 Å and 2 Eu at 3.23 and 3.24 Å", "N4": "1 C at 1.20 Å and 2 Eu at 2.50 and 2.52 Å"}, "shortest_distances_of_other_pairs_Å": {"Eu–C": 3.38, "Li–Eu": 3.59, "Eu–Al": 3.6, "Eu–Eu": 3.6, "Li–Al": 3.6}, "lowest_mixture_of_other_formulas": [{"formula": "EuCN2", "space_group": "R-3m", "share_of_atoms": 0.5, "formation_energy_eV_per_atom": -0.935, "structure_is_by_analogy": true}, {"formula": "LiAl(CN2)2", "space_group": "Pbcn", "share_of_atoms": 0.5, "formation_energy_eV_per_atom": -0.654, "structure_is_from": "the Materials Project"}], "energy_above_that_mixture_meV_per_atom": 7}, "structure": {"cell": {"a": 7.188, "b": 19.816, "c": 7.189, "beta": 119.97}, "sites": [["Li", "4e", 0, 0.1304, 0.25], ["Eu", "4e", 0, 0.6272, 0.25], ["Eu", "4e", 0, 0.8728, 0.25], ["Al", "4e", 0, 0.3676, 0.25], ["C", "8f", 0.1261, 0.2511, 0.1239], ["C", "8f", 0.2348, 0.4787, 0.4833], ["N", "8f", 0.1208, 0.3139, 0.1285], ["N", "8f", 0.1345, 0.1904, 0.1162], ["N", "8f", 0.2211, 0.4156, 0.4704], ["N", "8f", 0.2471, 0.0389, 0.9993]], "relaxed_in": "r²SCAN", "before_relaxation": {"source": "a calculated one from the Open Quantum Materials Database", "space_group": "C2/c", "cell": {"a": 6.995, "b": 19.807, "c": 6.971, "beta": 119.95}, "sites": [["Li", "4e", 0, 0.1298, 0.25], ["Eu", "4e", 0, 0.6265, 0.25], ["Eu", "4e", 0, 0.8722, 0.25], ["Al", "4e", 0, 0.3685, 0.25], ["C", "8f", 0.1281, 0.2511, 0.1236], ["C", "8f", 0.2355, 0.4795, 0.4916], ["N", "8f", 0.1253, 0.3142, 0.1276], ["N", "8f", 0.1357, 0.1901, 0.1149], ["N", "8f", 0.2246, 0.416, 0.4818], ["N", "8f", 0.2494, 0.0402, 0.9938]]}}, "notes_on_the_results": {"notes": ["Through its 4 N, Li shares edges with 4 Eu, and corners with 2 Al. Through its 8 N, each Eu shares faces with 2 Eu, edges with 2 Li and 2 Al, and corners with 2 Eu. Through its 4 N, Al shares edges with 4 Eu, and corners with 2 Li. That count leaves out C.", "The formation energy is relative to bcc Li, distorted bcc Eu (antiferromagnetic in r²SCAN), fcc Al, graphite and N₂ molecules.", "The magnetic order is undecided, since the lowest states are too close to rank with confidence.", "The gap depends on the order: in r²SCAN and on the same k-points, another state, with opposed spins and no net moment, has a gap that is 0.09 eV wider.", "Whether the band gap is direct is left open, since the calculated cell is nearly 2 copies of a smaller one, whose bands it folds together. r²SCAN puts europium's filled 4f states too high, so the real gap may be much wider than r²SCAN's."]}, "run_times": {"relaxation_and_ground_state": ["The learned potential PET-OMat, first guess at the structure, which DFT may not use (32 atoms): 17 s on 4 vCPUs (AMD EPYC).", "r²SCAN single point, 31 runs (spin-polarised): from 12 s (64 atoms, 20 k-points, light settings) to 61 s (32 atoms, 96 k-points) on 16 vCPUs, summing to 14 min.", "r²SCAN relaxation (32 atoms, 48 k-points, spin-polarised, 6 steps): 68 s on 16 vCPUs (Intel Xeon).", "r²SCAN single point with band energies, 2 runs (32 atoms, 96 k-points, spin-polarised): 59 s (bands at 21 k-points) and 3.5 min (bands at 120 k-points) on 16 vCPUs (Intel Xeon).", "Together these used 5.4 vCPU-hours."]}}